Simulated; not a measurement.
{"formula": "CsBaFe2Br8", "space_group": "P1", "property": "Bader charges", "method": {"name": "r²SCAN+U+rVV10 (U = 2.5 eV on Fe), with Bader's analysis of the density", "program": "our DFT code", "known_error": "In our tests on over 100 crystals, our DFT code's and VASP's mean charges of an element differed by 0.01 e in the median, and by about 0.3 e at most, in perchlorates, where our DFT code's match a calculation with all the electrons."}, "notes": ["Sites are numbered by element in the order of the structure's list, and are given only where an element's atoms differ by 0.05 e or more.", "A Bader charge is not an oxidation state: in a salt it's usually smaller, and in an alloy it also counts how the atoms share the space.", "Our own script averages the atoms' charges, and gives any maximum of the density on a bond between two like atoms of a non-metal or metalloid to those atoms.", "The remaining notes are on the crystal's structure and ground state.", "In our tests on five chlorides and bromides, the gap in r²SCAN with a U was up to 1.5 eV too narrow.", "r²SCAN+U+rVV10 can choose the wrong magnetic order, or give one to a crystal that really has none.", "With a U, an order of the d orbitals can distort a crystal far more than it really does."], "caution": "The crystal's structure or ground state is in some doubt; see the notes after the results.", "values": {"mean_charges_e": {"Cs": 0.87, "Ba": 1.57, "Fe": 1.31, "Br": -0.63}, "charges_of_unlike_sites_e": {"Fe1": 1.42, "Fe2": 1.19, "Br1": -0.59, "Br2": -0.69, "Br3": -0.53, "Br4": -0.56, "Br5": -0.71, "Br6": -0.69, "Br7": -0.59, "Br8": -0.7}, "mean_basin_volumes_Å3": {"Cs": 40.0, "Ba": 27.4, "Fe": 13.3, "Br": 40.6}}, "structure": {"cell": {"a": 6.345, "b": 6.465, "c": 11.736, "alpha": 84.94, "beta": 85.96, "gamma": 64.27}, "sites": [["Cs", "1a", 0, 0, 0], ["Ba", "1a", 0.1083, 0.8616, 0.5348], ["Fe", "1a", 0.4021, 0.3831, 0.2754], ["Fe", "1a", 0.6124, 0.6093, 0.7717], ["Br", "1a", 0.1263, 0.3836, 0.4239], ["Br", "1a", 0.2401, 0.5691, 0.7718], ["Br", "1a", 0.2753, 0.3626, 0.0978], ["Br", "1a", 0.4341, 0.7306, 0.2887], ["Br", "1a", 0.5913, 0.8789, 0.6025], ["Br", "1a", 0.6396, 0.7046, 0.9627], ["Br", "1a", 0.7774, 0.076, 0.3011], ["Br", "1a", 0.9118, 0.237, 0.7154]], "relaxed_in": "r²SCAN+U+rVV10 (U = 2.5 eV on Fe)", "starting_structure": "a calculated one from the Alexandria database"}, "ground_state": {"method": "r²SCAN+U+rVV10", "program": "our DFT code", "energy_above_hull_meV_per_atom": 66, "magnetic_order": "antiferromagnetic", "kind_of_order_is_decided_in_this_method": false}, "notes_on_the_results": {"notes": ["The basins leave out 3% of the cell, where the density is under 0.001 electrons per bohr³.", "The remaining notes are on the crystal's structure and ground state.", "The crystal's relaxation began in space group C2/m with 12 atoms in the primitive cell, and didn't keep that symmetry.", "The magnetic order is undecided, since the lowest states are too close to rank with confidence."]}, "run_times": {"this_property": ["Our DFT code, r²SCAN+U+rVV10 single point with Bader charges (24 atoms, 64 k-points, spin-polarised): 8.4 min on 16 vCPUs (Intel Xeon)."]}}